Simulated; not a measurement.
{"property": "binding of a point defect to a dislocation", "host": "CdTe", "host_structure": "zinc-blende", "dislocation": "30° Shockley partial", "burgers_vector": "1/6⟨112⟩, 2.68 Å long", "line": "⟨110⟩", "glide_plane": "{111}", "core": "Te core", "form": "another bonding, which relaxed from the start 'glide set, with its core atoms paired along the line'", "defect": "O in place of Te", "series": ["Substitutes for Te, and its vacancy, at the 30° Shockley partial (Te core) in CdTe, by defect", "O in place of Te at the dislocations of CdTe, by dislocation"], "definition": "The defect's energy in the perfect crystal less that at its best place found at the core, each over the same cell without it, so that a positive value means attraction. The defect is defined by the atoms added and removed, and may take any shape. The main value has the Fermi level 57% of the way up each method's own gap, which is about as near to the middle as the clean cores stay neutral in HSE06, and on each side the charge that HSE06 makes stable there, among those found. The cores' own bands keep their filling.", "cell": "A periodic cell of 576 atoms, 18.5 Å long along the line, has two straight dislocations of opposite sign, joined by a ribbon of intrinsic stacking fault. Each lies 22 Å from the nearest other, and the cell was strained to cancel its mean stress, except along the line. The two cores are chemically unlike, and can carry opposite charges, which shifts each one's electrostatic potential. One dislocation takes the defect.", "method": "Plane-wave PAW DFT in our DFT code, at 0 K, with no vibrations or spin–orbit coupling. Every run has a cutoff of 330 eV (the middle of its fade, and below the program's default for many elements), with our DFT code's larger frozen core for Cd and Te, and Gaussian smearing of 0.01 eV. r²SCAN relaxed the structures, at its own lattice. The values in HSE06 and a dielectric-dependent r²SCAN hybrid (13.3% exact exchange, which is 1/ε∞ in r²SCAN) are single points on those. Each supercell's energy follows our DFT code's search for lower electronic states, magnetic ones included. The reference is a perfect supercell of 576 atoms with the same length along the line. Forces are under 0.02 eV/Å, at the k-point (¼, ¼, ¼). Charged cells have Kumagai and Oba's correction, with r²SCAN's static permittivity (a mean of 10.7), and the two cells are aligned by the potential at the atoms farthest from the cores. A charge counts only where our own test finds its carriers bound to the defect, and not spread through the cell or along a core. A carrier that only a hybrid's own relaxation would trap is missed.", "search": "At the core the learned potential PET-MAD made 68 relaxations, from unlike sites and from random leaps. At each charge of the main search another learned potential relaxed 48 starts. DFT relaxed 24 structures: the lowest of those and some sites picked for their strain or bonding, and at other charges its own lowest and some with a bond opened. The perfect crystal was searched likewise, with 10 in DFT.", "known_errors": "This kind of calculation missed its small check against measurements. In Si, r²SCAN binds neutral O 44% and neutral B 90% more strongly than measured, and neutral Au 53% more weakly, though measurements average over sites. A weaker check of sites, mostly against images of nitride alloys, passed with 9 of 10: in eight cases in GaN, AlN and diamond (four from one experiment) r²SCAN puts the solute on the observed side of the core, as its size alone would, and in GaN it picks the dislocation that gathers more Al, but not the one that gathers more Mg. Binding energies in other hosts, and the charge levels, are unchecked. In 15 repeats, a cell with 1.8 times the atoms changed r²SCAN's binding by 0.025 eV (3%) on average, and by up to 0.08 eV (20%) for a charged dopant in GaAs. In 5, a longer line changed it by 0.016 eV (1%) on average. In 29 random cases, two searches from different seeds, one twice as wide and neither with exchanges of atoms, gave main values within 0.05 eV in 25. For a vacancy and an interstitial in SiC they differed by 0.6 and 0.7 eV (19 and 66%). In 6 cases the energy at some charge differed by over 0.1 eV, so the other charges and the levels are less sure. On 67 bindings in 14 semiconductors, r²SCAN in VASP differed by 0.024 eV (2%) on average, and at most by 0.18 eV (43%), for Cu in InP. That leaves out five in which VASP ended in another spin state, and those in which it gave no value. In 58 tests of r²SCAN, PBEsol and RPBE on small cells, these settings gave forces within 0.5% of those at 600 eV with the default cores.", "doubts": ["A charged defect's binding here includes the electrostatic potential of a charged line, which depends on the distance to the other core, and in a real crystal on its screening.", "Some of these results are doubtful; see the notes after them."], "charge": {"at_the_core": 2, "in_the_perfect_crystal": 0}, "binding_energy_eV": {"r²SCAN": 0.48, "HSE06": 0.85, "dielectric-dependent r²SCAN hybrid": 0.57}, "agreement": "All find attraction. They span 0.37 eV, or 58% of their mean size.", "second_code": {"about": "r²SCAN single points on the same structures and k-points, in VASP at 520 eV with its own PAW files and from the same starting moments, with the charge 0 on both sides.", "binding_eV": {"VASP": 0.62, "our DFT code": 0.65}}, "by_charge": {"+3": {"r²SCAN at the core": "4 Cd at 2.25–2.28 Å, 1.0 μB, but not stable while the clean core is neutral, so the core itself may hold these carriers", "r²SCAN in the perfect crystal": "not calculated"}, "+2": {"r²SCAN at the core": "3 Cd at 2.13 Å, 0.0 μB", "r²SCAN in the perfect crystal": "leaves holes in a band"}, "+1": {"r²SCAN at the core": "3 Cd at 2.13 Å, 1.0 μB", "r²SCAN in the perfect crystal": "not calculated"}, "0": {"r²SCAN at the core": "3 Cd at 2.12–2.13 Å, 0.0 μB", "r²SCAN in the perfect crystal": "4 Cd at 2.28 Å, 0.0 μB", "binding_eV": {"r²SCAN": 0.65, "HSE06": 0.79}}, "−1": {"r²SCAN at the core": "not calculated", "r²SCAN in the perfect crystal": "4 Cd at 2.25–2.26 Å, 1.0 μB, and metastable, as freeing carriers to a band gains 0.24 eV"}, "−2": {"r²SCAN at the core": "not calculated", "r²SCAN in the perfect crystal": "4 Cd at 2.24 Å, 0.0 μB, and metastable, as freeing carriers to a band gains 0.61 eV"}}, "charge_levels": {"about": "Transitions between the charges that count, in eV above the perfect crystal's valence edge, so with no shallow, hydrogen-like ones. HSE06 has only the charges that r²SCAN makes stable, or nearly so, in or near its gap, at the core or in the crystal. The core's are given only within the window in which the clean core stays neutral, as judged by the clean array's bands and by opening or forming a bond to trap two carriers, with like trials of one. Here it's narrowed by a deeper trap, which separate runs found by relaxing a guest's charged form without the guest.", "r²SCAN": {"crystal's_gap": 1.17, "in_the_perfect_crystal": "none found", "window": [0.55, 1.12], "at_the_core": "none found", "binding_eV_with_the_Fermi_level_at_the_window's_ends": [0.71, 0.65]}, "HSE06": {"crystal's_gap": 1.52, "in_the_perfect_crystal": "none found", "window": [0.86, 1.46], "at_the_core": {"+2/0": 0.9}, "binding_eV_with_the_Fermi_level_at_the_window's_ends": [0.86, 0.79]}}, "by_place": {"about": "r²SCAN's binding at each unlike place that it relaxed, with the charge 0 there and in the perfect crystal.", "columns": ["x from the core's middle (Å)", "y", "the clean site's volume (% over the crystal's)", "nearest atoms", "binding (eV)"], "rows": [[-2.3, -0.6, 4.8, "3 Cd at 2.12–2.13 Å", 0.65], [1.8, -0.7, 6.8, "3 Cd at 2.12–2.14 Å", 0.64], [1.8, -0.6, -1.1, "3 Cd at 2.12–2.15 Å", 0.56], [-0.9, -4.2, -2.3, "4 Cd at 2.23–2.29 Å", 0.17], [-10.2, -11.7, 0.0, "4 Cd at 2.27–2.29 Å", 0.0, "between the dislocations"]]}, "structures_in_r²SCAN": {"about": "Of the main states. Atoms are given in Å from the guest, with z along the line, and at the core y normal to {111}. The crystal's nearest neighbours are 2.84 Å apart. A Löwdin charge depends on its basis, and suits only a comparison of the two places.", "clean_core": {"period_ang": 9.27, "in_9.27_ang_of_line": {"rings_of_3_4_5_or_7_atoms": {"4": 1}, "atoms_without_their_four_usual_neighbours": {"Te bonded to 3 Cd": 2}}, "shortest_and_longest_bonds_ang": {"Cd–Te": [2.76, 2.94]}, "least_and_greatest_bond_angle_deg": [84, 134]}, "at_the_core": {"ang_from_the_core's_middle": 1.9, "side": "the extra half-plane's (compressed)", "clean_site's_Voronoi_volume_percent_over_the_crystal's": 6.8, "clean_site's_neighbours": {"Cd": 3}, "electron's_potential_energy_at_the_clean_site_over_the_far_atoms'_eV": 0.78, "nearest_atoms": "3 Cd at 2.13 Å", "ang_off_its_site": 0.82, "host_atoms_that_moved_over_0.3_bonds": 3, "Lowdin_charge_e": -1.25, "moment_added_to_the_cell_muB": 0.0, "charge_correction_eV": 0.25, "atoms": ["O 0.00 0.00 0.00", "Cd 1.85 0.95 -0.44", "Cd -1.86 0.98 0.36", "Cd -0.04 -2.13 0.01", "Te 3.55 0.21 1.85", "Te -3.54 0.24 -1.90", "Te 1.21 -3.38 -2.31", "Te 1.20 -3.41 2.31", "Te -2.57 -3.47 0.26", "Te 2.00 3.80 -1.00", "Te -1.98 3.84 0.91", "Te -3.53 0.26 2.69", "Te 3.59 0.25 -2.70", "Cd -2.27 1.13 -4.28", "Cd 0.67 4.86 1.24", "Cd -3.89 -2.58 -2.06"]}, "in_the_perfect_crystal": {"nearest_atoms": "4 Cd at 2.28 Å", "ang_off_its_site": 0.0, "host_atoms_that_moved_over_0.3_bonds": 0, "Lowdin_charge_e": -1.21, "moment_added_to_the_cell_muB": 0.0, "relaxation_volume_from_the_cell's_pressure_ang3": -53.8, "atoms": ["O 0.00 0.00 0.00", "Cd 0.00 -2.28 0.00", "Cd 2.15 0.76 0.00", "Cd -1.07 0.76 -1.87", "Cd -1.07 0.75 1.87", "Te -1.29 3.62 2.24", "Te 1.27 -3.64 -2.22", "Te -1.29 3.62 -2.24", "Te -3.84 0.01 2.24", "Te -3.84 0.01 -2.24", "Te 3.86 0.01 -2.22", "Te 1.28 -3.64 2.22", "Te 3.86 0.01 2.22", "Te 2.59 3.63 0.00", "Te -2.56 -3.65 0.00", "Te -0.02 0.01 -4.48", "Te -0.02 0.01 4.48"]}}, "notes_on_the_results": {"doubts": ["Atoms over two bonds from the defect moved by up to 1.5 Å, so the core has shifted or been rebuilt, and the value holds for one defect in each 19 Å of line."]}, "run_times": ["r²SCAN relaxation of the host alone in the dipole's cell, with a search for lower electronic states, in our DFT code (576 atoms): 81 s on one H200.", "a search of a defect's sites and shapes, with the learned potential PET-MAD, 2 runs (576 atoms): 151 to 259 s each on 16 vCPUs (AMD EPYC 9755, Intel Xeon).", "r²SCAN relaxation of the defect in the dipole's cell, with a search for lower electronic states, in our DFT code, 24 runs (576 atoms): 68 to 217 s each on one H100.", "relaxations with a learned potential, and not DFT, 9 runs (576 atoms): 4 to 23 s each on one shared H100.", "r²SCAN relaxation of the host after the guest has left, in the dipole's cell, with a search for lower electronic states, in our DFT code, 7 runs (576 atoms): 87 to 128 s each on one H100.", "HSE06 single point of the defect in the dipole's cell, with a search for lower electronic states, in our DFT code, 3 runs (576 atoms): 178 to 194 s each on one H100.", "HSE06 single point of the host alone in the dipole's cell, with a search for lower electronic states, in our DFT code (576 atoms): 143 s on one H200.", "r²SCAN relaxation of carriers that the clean core traps, in the dipole's cell, with a search for lower electronic states, in our DFT code, 7 runs (576 atoms): 87 to 180 s each on one H100.", "HSE06 single point of carriers that the clean core traps, in the dipole's cell, with a search for lower electronic states, in our DFT code, 3 runs (576 atoms): 159 to 165 s each on one H100.", "dielectric-dependent r²SCAN hybrid single point of the defect in the dipole's cell, with a search for lower electronic states, in our DFT code (576 atoms): 267 s on one H100.", "dielectric-dependent r²SCAN hybrid single point of the host alone in the dipole's cell, with a search for lower electronic states, in our DFT code (576 atoms): 204 s on one H200.", "r²SCAN relaxation of the host alone in the perfect supercell, with a search for lower electronic states, in our DFT code (576 atoms): 61 s on one H100.", "r²SCAN relaxation of the defect in the perfect supercell, with a search for lower electronic states, in our DFT code, 8 runs (576 atoms): 62 to 232 s each on one H200.", "r²SCAN relaxation of the defect in the perfect supercell, with a search for lower electronic states, in our DFT code, 2 runs (576 atoms): 76 to 87 s each on one H100.", "HSE06 single point of the defect in the perfect supercell, with a search for lower electronic states, in our DFT code (576 atoms): 170 s on one H100.", "HSE06 single point of the host alone in the perfect supercell, with a search for lower electronic states, in our DFT code (576 atoms): 135 s on one H200.", "HSE06 single point of the defect in the perfect supercell, with a search for lower electronic states, in our DFT code (576 atoms): 150 s on one H200.", "dielectric-dependent r²SCAN hybrid single point of the defect in the perfect supercell, with a search for lower electronic states, in our DFT code (576 atoms): 238 s on one H100.", "dielectric-dependent r²SCAN hybrid single point of the host alone in the perfect supercell, with a search for lower electronic states, in our DFT code (576 atoms): 201 s on one H200."]}